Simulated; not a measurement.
{"formula": "LiZnPO4", "space_group": "Pna2_1", "property": "Raman spectrum", "method": {"name": "harmonic modes at Γ, from force constants, Born charges and Raman tensors by perturbation theory in r²SCAN, with Placzek's formula for a powder's areas at 532 nm and 300 K, off resonance", "program": "The DFT code, with our own scripts for the modes, their symmetries and their areas", "known_error": "In our tests on 40 insulators, half of 110 measured Raman lines were met within 1.4%, and nine in ten within 7%; the line of largest area was the one that is measured strongest in 8 of 10 crystals (whose spectra we took from memory), and no efficiency was set against a measured one."}, "notes": ["Strongest means of largest area. Widths aren't calculated, and a narrow line may stand taller.", "Only a few kinds of bond are examined in naming a mode's motion, so it may also stretch others.", "Polar modes are given at their transverse frequencies, with only the Raman area that is scattered within about 15 cm⁻¹ of those. Their longitudinal and oblique waves scatter at other frequencies, and are left out of the lines, the total and the shares.", "The remaining notes are on the crystal's structure and ground state.", "The gap in r²SCAN is typically 20 to 30% too narrow, by our tests."], "values": {"lines_allowed_by_symmetry": 81, "strongest_line_cm-1": 959, "strongest_line_percent_of_area": 37, "strongest_line_efficiency_1e-9_per_cm_per_sr": 44, "total_efficiency_1e-9_per_cm_per_sr": 120, "lines": [{"frequency_cm-1": 73, "symmetry": "A1", "area_percent_of_strongest": 13, "kinetic_energy_and_motion": "Zn 50%, O 34%"}, {"frequency_cm-1": 87, "symmetry": "B2", "area_percent_of_strongest": "<1", "kinetic_energy_and_motion": "Zn 59%, O 36%"}, {"frequency_cm-1": 91, "symmetry": "A2", "area_percent_of_strongest": "<1", "kinetic_energy_and_motion": "Zn 57%, O 27%"}, {"frequency_cm-1": 93, "symmetry": "B1", "area_percent_of_strongest": "<1", "kinetic_energy_and_motion": "Zn 47%, O 36%, P 16%"}, {"frequency_cm-1": 106, "symmetry": "A1", "area_percent_of_strongest": 12, "kinetic_energy_and_motion": "Zn 48%, O 39%"}, {"frequency_cm-1": 115, "symmetry": "A2", "area_percent_of_strongest": "<1", "kinetic_energy_and_motion": "Zn 54%, O 32%"}, {"frequency_cm-1": 122, "symmetry": "B1", "area_percent_of_strongest": "<1", "kinetic_energy_and_motion": "Zn 55%, O 35%"}, {"frequency_cm-1": 126, "symmetry": "B2", "area_percent_of_strongest": "<1", "kinetic_energy_and_motion": "Zn 60%, O 25%"}, {"frequency_cm-1": 139, "symmetry": "B1", "area_percent_of_strongest": "<1", "kinetic_energy_and_motion": "O 76%"}, {"frequency_cm-1": 143, "symmetry": "A2", "area_percent_of_strongest": "<1", "kinetic_energy_and_motion": "Zn 57%, O 37%"}, {"frequency_cm-1": 148, "symmetry": "A2", "area_percent_of_strongest": "<1", "kinetic_energy_and_motion": "O 68%, Zn 18%"}, {"frequency_cm-1": 159, "symmetry": "A1", "area_percent_of_strongest": "<1", "kinetic_energy_and_motion": "O 74%, Zn 18%; turns PO₄ groups"}, {"frequency_cm-1": 166, "symmetry": "A2", "area_percent_of_strongest": "<1", "kinetic_energy_and_motion": "O 77%, Zn 17%; turns PO₄ groups"}, {"frequency_cm-1": 166, "symmetry": "B2", "area_percent_of_strongest": 2, "kinetic_energy_and_motion": "O 67%, Zn 20%"}, {"frequency_cm-1": 172, "symmetry": "A1", "area_percent_of_strongest": 3, "kinetic_energy_and_motion": "O 67%, Zn 26%"}, {"frequency_cm-1": 173, "symmetry": "B2", "area_percent_of_strongest": 1, "kinetic_energy_and_motion": "O 84%; turns PO₄ groups"}, {"frequency_cm-1": 184, "symmetry": "B1", "area_percent_of_strongest": 4, "kinetic_energy_and_motion": "O 78%, Zn 19%; turns PO₄ groups"}, {"frequency_cm-1": 201, "symmetry": "A2", "area_percent_of_strongest": "<1", "kinetic_energy_and_motion": "O 53%, Zn 24%, P 15%"}, {"frequency_cm-1": 204, "symmetry": "B1", "area_percent_of_strongest": "<1", "kinetic_energy_and_motion": "Zn 61%, O 30%"}, {"frequency_cm-1": 205, "symmetry": "A1", "area_percent_of_strongest": 4, "kinetic_energy_and_motion": "O 44%, Zn 39%"}, {"frequency_cm-1": 221, "symmetry": "B2", "area_percent_of_strongest": "<1", "kinetic_energy_and_motion": "O 46%, Zn 35%, P 17%; shifts PO₄ groups"}, {"frequency_cm-1": 267, "symmetry": "A1", "area_percent_of_strongest": 3, "kinetic_energy_and_motion": "Zn 35%, O 33%, P 20%"}, {"frequency_cm-1": 267, "symmetry": "B1", "area_percent_of_strongest": "<1", "kinetic_energy_and_motion": "O 46%, Zn 29%"}, {"frequency_cm-1": 273, "symmetry": "A2", "area_percent_of_strongest": "<1", "kinetic_energy_and_motion": "O 49%, P 23%"}, {"frequency_cm-1": 276, "symmetry": "B2", "area_percent_of_strongest": "<1", "kinetic_energy_and_motion": "O 42%, P 26%, Zn 21%"}, {"frequency_cm-1": 302, "symmetry": "B2", "area_percent_of_strongest": "<1", "kinetic_energy_and_motion": "O 53%, Zn 26%"}, {"frequency_cm-1": 305, "symmetry": "A2", "area_percent_of_strongest": "<1", "kinetic_energy_and_motion": "O 45%, Zn 25%, Li 19%"}, {"frequency_cm-1": 322, "symmetry": "A1", "area_percent_of_strongest": 3, "kinetic_energy_and_motion": "O 52%, Zn 30%"}, {"frequency_cm-1": 323, "symmetry": "B1", "area_percent_of_strongest": "<1", "kinetic_energy_and_motion": "O 72%, P 25%"}, {"frequency_cm-1": 355, "symmetry": "A2", "area_percent_of_strongest": "<1", "kinetic_energy_and_motion": "O 77%"}, {"frequency_cm-1": 357, "symmetry": "A1", "area_percent_of_strongest": 2, "kinetic_energy_and_motion": "O 60%, Li 38%"}, {"frequency_cm-1": 368, "symmetry": "B2", "area_percent_of_strongest": "<1", "kinetic_energy_and_motion": "O 80%"}, {"frequency_cm-1": 368, "symmetry": "B1", "area_percent_of_strongest": "<1", "kinetic_energy_and_motion": "O 58%, Li 34%"}, {"frequency_cm-1": 375, "symmetry": "B2", "area_percent_of_strongest": "<1", "kinetic_energy_and_motion": "O 58%, Li 27%"}, {"frequency_cm-1": 379, "symmetry": "B1", "area_percent_of_strongest": "<1", "kinetic_energy_and_motion": "O 51%, Li 25%, Zn 21%"}, {"frequency_cm-1": 386, "symmetry": "A1", "area_percent_of_strongest": 3, "kinetic_energy_and_motion": "Li 49%, O 48%"}, {"frequency_cm-1": 399, "symmetry": "A2", "area_percent_of_strongest": 1, "kinetic_energy_and_motion": "O 69%, Li 19%"}, {"frequency_cm-1": 401, "symmetry": "B1", "area_percent_of_strongest": 1, "kinetic_energy_and_motion": "O 51%, Li 46%"}, {"frequency_cm-1": 405, "symmetry": "A1", "area_percent_of_strongest": 53, "kinetic_energy_and_motion": "O 75%, Li 20%; turns PO₄ groups"}, {"frequency_cm-1": 408, "symmetry": "B2", "area_percent_of_strongest": "<1", "kinetic_energy_and_motion": "Li 78%, O 20%"}, {"frequency_cm-1": 409, "symmetry": "A2", "area_percent_of_strongest": "<1", "kinetic_energy_and_motion": "Li 57%, O 36%"}, {"frequency_cm-1": 428, "symmetry": "A1", "area_percent_of_strongest": 16, "kinetic_energy_and_motion": "Li 58%, O 40%"}, {"frequency_cm-1": 430, "symmetry": "B2", "area_percent_of_strongest": "<1", "kinetic_energy_and_motion": "Li 61%, O 36%"}, {"frequency_cm-1": 432, "symmetry": "B1", "area_percent_of_strongest": "<1", "kinetic_energy_and_motion": "Li 72%, O 23%"}, {"frequency_cm-1": 433, "symmetry": "A2", "area_percent_of_strongest": "<1", "kinetic_energy_and_motion": "Li 60%, O 37%"}, {"frequency_cm-1": 437, "symmetry": "A1", "area_percent_of_strongest": "<1", "kinetic_energy_and_motion": "Li 83%"}, {"frequency_cm-1": 449, "symmetry": "B2", "area_percent_of_strongest": "<1", "kinetic_energy_and_motion": "Li 71%, O 27%"}, {"frequency_cm-1": 450, "symmetry": "A2", "area_percent_of_strongest": "<1", "kinetic_energy_and_motion": "Li 81%"}, {"frequency_cm-1": 461, "symmetry": "B1", "area_percent_of_strongest": "<1", "kinetic_energy_and_motion": "Li 77%, O 21%"}, {"frequency_cm-1": 525, "symmetry": "B1", "area_percent_of_strongest": "<1", "kinetic_energy_and_motion": "O 73%, P 16%; bends PO₄ groups"}, {"frequency_cm-1": 531, "symmetry": "A1", "area_percent_of_strongest": "<1", "kinetic_energy_and_motion": "O 83%; bends PO₄ groups"}, {"frequency_cm-1": 531, "symmetry": "B2", "area_percent_of_strongest": "<1", "kinetic_energy_and_motion": "O 73%; bends PO₄ groups"}, {"frequency_cm-1": 543, "symmetry": "A2", "area_percent_of_strongest": "<1", "kinetic_energy_and_motion": "O 81%; bends PO₄ groups"}, {"frequency_cm-1": 557, "symmetry": "A1", "area_percent_of_strongest": 10, "kinetic_energy_and_motion": "O 74%, P 21%; bends PO₄ groups"}, {"frequency_cm-1": 562, "symmetry": "B2", "area_percent_of_strongest": "<1", "kinetic_energy_and_motion": "O 82%; bends PO₄ groups"}, {"frequency_cm-1": 563, "symmetry": "B1", "area_percent_of_strongest": "<1", "kinetic_energy_and_motion": "O 78%; bends PO₄ groups"}, {"frequency_cm-1": 565, "symmetry": "A2", "area_percent_of_strongest": "<1", "kinetic_energy_and_motion": "O 77%, P 19%; bends PO₄ groups"}, {"frequency_cm-1": 605, "symmetry": "B1", "area_percent_of_strongest": "<1", "kinetic_energy_and_motion": "O 76%, P 23%; bends PO₄ groups"}, {"frequency_cm-1": 606, "symmetry": "B2", "area_percent_of_strongest": "<1", "kinetic_energy_and_motion": "O 79%, P 19%; bends PO₄ groups"}, {"frequency_cm-1": 610, "symmetry": "A1", "area_percent_of_strongest": "<1", "kinetic_energy_and_motion": "O 75%, P 22%; bends PO₄ groups"}, {"frequency_cm-1": 623, "symmetry": "A2", "area_percent_of_strongest": "<1", "kinetic_energy_and_motion": "O 77%, P 15%; bends PO₄ groups"}, {"frequency_cm-1": 626, "symmetry": "A1", "area_percent_of_strongest": "<1", "kinetic_energy_and_motion": "O 76%, P 19%; bends PO₄ groups"}, {"frequency_cm-1": 637, "symmetry": "A2", "area_percent_of_strongest": "<1", "kinetic_energy_and_motion": "O 76%, P 16%; bends PO₄ groups"}, {"frequency_cm-1": 649, "symmetry": "B1", "area_percent_of_strongest": "<1", "kinetic_energy_and_motion": "O 86%; bends PO₄ groups"}, {"frequency_cm-1": 650, "symmetry": "B2", "area_percent_of_strongest": "<1", "kinetic_energy_and_motion": "O 81%, P 16%; bends PO₄ groups"}, {"frequency_cm-1": 957, "symmetry": "B1", "area_percent_of_strongest": "<1", "kinetic_energy_and_motion": "O 99%; stretches P–O symmetrically"}, {"frequency_cm-1": 957, "symmetry": "B2", "area_percent_of_strongest": "<1", "kinetic_energy_and_motion": "O 99%; stretches P–O symmetrically"}, {"frequency_cm-1": 959, "symmetry": "A2", "area_percent_of_strongest": "<1", "kinetic_energy_and_motion": "O 98%; stretches P–O symmetrically"}, {"frequency_cm-1": 959, "symmetry": "A1", "area_percent_of_strongest": 100, "kinetic_energy_and_motion": "O 100%; stretches P–O symmetrically"}, {"frequency_cm-1": 1005, "symmetry": "A1", "area_percent_of_strongest": 4, "kinetic_energy_and_motion": "O 59%, P 41%; stretches P–O antisymmetrically"}, {"frequency_cm-1": 1012, "symmetry": "B2", "area_percent_of_strongest": 1, "kinetic_energy_and_motion": "O 59%, P 41%; stretches P–O antisymmetrically"}, {"frequency_cm-1": 1021, "symmetry": "A1", "area_percent_of_strongest": 1, "kinetic_energy_and_motion": "O 59%, P 41%; stretches P–O antisymmetrically"}, {"frequency_cm-1": 1025, "symmetry": "A2", "area_percent_of_strongest": "<1", "kinetic_energy_and_motion": "O 59%, P 41%; stretches P–O antisymmetrically"}, {"frequency_cm-1": 1027, "symmetry": "B2", "area_percent_of_strongest": 3, "kinetic_energy_and_motion": "O 57%, P 43%; stretches P–O antisymmetrically"}, {"frequency_cm-1": 1028, "symmetry": "B1", "area_percent_of_strongest": "<1", "kinetic_energy_and_motion": "O 59%, P 41%; stretches P–O antisymmetrically"}, {"frequency_cm-1": 1035, "symmetry": "A1", "area_percent_of_strongest": 9, "kinetic_energy_and_motion": "O 58%, P 42%; stretches P–O antisymmetrically"}, {"frequency_cm-1": 1045, "symmetry": "B1", "area_percent_of_strongest": 3, "kinetic_energy_and_motion": "O 57%, P 43%; stretches P–O antisymmetrically"}, {"frequency_cm-1": 1045, "symmetry": "A2", "area_percent_of_strongest": "<1", "kinetic_energy_and_motion": "O 57%, P 43%; stretches P–O antisymmetrically"}, {"frequency_cm-1": 1075, "symmetry": "A2", "area_percent_of_strongest": "<1", "kinetic_energy_and_motion": "O 58%, P 41%; stretches P–O antisymmetrically"}, {"frequency_cm-1": 1090, "symmetry": "B1", "area_percent_of_strongest": 3, "kinetic_energy_and_motion": "O 58%, P 42%; stretches P–O antisymmetrically"}, {"frequency_cm-1": 1147, "symmetry": "B2", "area_percent_of_strongest": "<1", "kinetic_energy_and_motion": "O 57%, P 43%; stretches P–O antisymmetrically"}], "optical_modes_by_where_symmetry_allows_them": {"Raman": "21A2", "Raman and infrared": "20A1 + 20B1 + 20B2"}, "mean_electronic_permittivity": 2.59}, "structure": {"cell": {"a": 10.007, "b": 4.96, "c": 6.652}, "sites": [["Li", "4a", 0.1546, 0.1848, 0], ["Zn", "4a", 0.1551, 0.1851, 0.5004], ["P", "4a", 0.0935, 0.6833, 0.7502], ["O", "4a", 0.0559, 0.2433, 0.2519], ["O", "4a", 0.1143, 0.3749, 0.7492], ["O", "4a", 0.1594, 0.7988, 0.5588], ["O", "4a", 0.1603, 0.8003, 0.94]], "relaxed_in": "r²SCAN", "starting_structure": "a calculated one from the Materials Project"}, "ground_state": {"method": "r²SCAN", "program": "dft", "energy_above_hull_meV_per_atom": 0, "magnetic_order": "none"}, "notes_on_the_results": {"notes": ["In the vibration at 959 cm⁻¹, with the largest move of an atom taken as 0.1 Å, the first-order changes of length include +0.08 to +0.11 Å for P–O (1.54 Å long), −0.06 to −0.05 Å for Zn–O (1.95 to 1.97 Å long, and changing most at 1.95) and −0.04 to −0.03 Å for Li–O (1.95 to 1.98 Å long, and changing most at 1.96).", "For the three strongest lines, the sites with at least 15% of the kinetic energy are: O2 (31%), O1 (26%), O3 (22%) and O4 (21%) in the A1 line at 959 cm⁻¹; O4 (27%), O2 (21%), Li (20%) and O1 (16%) in the A1 line at 405 cm⁻¹; Li (58%) and O3 (18%) in the A1 line at 428 cm⁻¹. An element's sites are numbered in the structure's order.", "A separate calculation of its harmonic spectrum, by frozen waves, found no imaginary mode at its own wavevectors."]}, "run_times": {"this_property": ["r²SCAN DFPT Γ-point phonons, permittivity and Born charges with their ground state (28 atoms, 36 k-points, further k-points of its own for the field's response): 1.9 min on 16 vCPUs (Intel Xeon).", "r²SCAN DFPT Raman tensors and χ⁽²⁾ with their ground state (28 atoms, 24 k-points, further k-points of its own for the field's response): 84 s on 16 vCPUs (Intel Xeon).", "Together these used 53 vCPU-minutes."]}}